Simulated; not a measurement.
{"formula": "AgScZrS4", "space_group": "Imma", "property": "phonon spectrum", "method": {"name": "harmonic phonons by finite displacements in r²SCAN", "program": "The DFT code for the forces and phonopy 4.13 for the interpolation, with our own scripts for the force constants and sums", "known_error": "In our tests of r²SCAN on insulators without moments, the highest optical frequency at Γ, without any longitudinal shift, was typically 1.3% from the measured one (91 crystals) and the entropy at 298 K 1.2% (62), with nine in ten within about 6 and 4%, but one soft polar mode was 30% too low."}, "notes": ["The force constants are from frozen waves at 5 distinct wavevectors, on a superlattice that is at least 15 Å across.", "The LO–TO splitting is from Born charges and ε∞ found by perturbation theory with r²SCAN.", "The optical frequencies at Γ are without the shift of the longitudinal modes.", "The sums over the modes are given whether or not the crystal survives to each temperature, and leave out anharmonicity and thermal expansion.", "An instability between the calculated wavevectors could be missed, as could a weak one to a uniform strain.", "The Debye temperature is that of a Debye spectrum with the same mean frequency, and can lie far from the usual one, which rests on the sound waves.", "The dispersion's lines are in the reciprocal axes of the conventional cell, and run from Γ up to the wave that doubles the primitive cell. A point with * is interpolated, which is least sure for the lowest branches, and can make a real mode imaginary. At ζ = 0 the longitudinal modes have their shift for that direction.", "Wavevectors q are in the reciprocal axes of the conventional cell.", "The remaining notes are on the crystal's structure and ground state.", "r²SCAN puts Cu's and Ag's filled d levels too high, so such a compound's gap is typically 0.6 to 1.1 eV too narrow, and can close."], "structure": {"cell": {"a": 7.589, "b": 7.593, "c": 10.738}, "sites": [["Ag", "4e", 0, 0.25, 0.6203], ["Sc", "4a", 0, 0, 0], ["Zr", "4c", 0.25, 0.25, 0.25], ["S", "8h", 0, 0.019, 0.2426], ["S", "8i", 0.2299, 0.25, 0.0121]], "relaxed_in": "r²SCAN", "starting_structure": "a calculated one from the Alexandria database"}, "values": {"has_imaginary_modes": false, "highest_frequency_cm-1": 374, "optical_frequencies_at_gamma_cm-1": [64, 65, 77, 78, 78, 80, 81, 81, 83, 120, 122, 153, 177, 197, 199, 201, 207, 207, 216, 219, 220, 224, 229, 231, 237, 253, 254, 263, 266, 276, 278, 305, 313, 323, 332, 332, 341, 359, 362], "highest_longitudinal_frequency_at_gamma_cm-1": 368, "frequencies_at_zone_boundary_cm-1": {"q = (0, 1/2, 1/2)": [37, 37, 61, 64, 67, 71, 77, 79, 84, 90, 108, 134, 139, 146, 153, 173, 178, 187, 193, 213, 216, 216, 219, 221, 228, 237, 241, 242, 248, 249, 286, 294, 300, 300, 311, 311, 322, 327, 332, 334, 350, 369], "q = (1/2, 0, 1/2)": [40, 42, 57, 61, 70, 74, 82, 83, 86, 110, 112, 122, 128, 149, 156, 170, 182, 204, 205, 212, 212, 220, 228, 231, 232, 238, 239, 239, 250, 251, 271, 282, 285, 300, 309, 313, 322, 324, 334, 343, 348, 374], "q = (0, 0, 1)": [46, 51, 56, 60, 74, 76, 78, 80, 92, 120, 124, 126, 128, 150, 160, 163, 180, 188, 194, 214, 217, 219, 229, 235, 237, 240, 241, 241, 246, 249, 271, 292, 306, 307, 309, 317, 320, 333, 334, 334, 343, 346], "q = (1/2, 1/2, 0)": [51, 51, 55, 55, 76, 76, 87, 87, 100, 100, 127, 127, 142, 142, 152, 152, 190, 190, 209, 209, 220, 220, 229, 229, 232, 232, 245, 245, 245, 245, 287, 287, 307, 307, 312, 312, 322, 322, 339, 339, 342, 342]}, "dispersion_cm-1": {"(ζ, 0, 0)": {"ζ = 0": [0, 0, 0, 64, 67, 78, 78, 79, 80, 81, 81, 83, 120, 122, 177, 197, 198, 199, 207, 207, 209, 216, 219, 220, 224, 231, 237, 253, 254, 263, 266, 276, 278, 287, 305, 313, 323, 332, 332, 359, 362, 368], "ζ = 1/2*": [38, 54, 55, 60, 73, 78, 79, 88, 101, 104, 105, 112, 128, 136, 168, 179, 186, 200, 203, 214, 218, 223, 225, 227, 228, 234, 238, 241, 251, 251, 272, 282, 296, 302, 310, 312, 312, 325, 339, 345, 347, 366], "ζ = 1": [46, 51, 56, 60, 74, 76, 78, 80, 92, 120, 124, 126, 128, 150, 160, 163, 180, 188, 194, 214, 217, 219, 229, 235, 237, 240, 241, 241, 246, 249, 271, 292, 306, 307, 309, 317, 320, 333, 334, 334, 343, 346]}, "(0, ζ, 0)": {"ζ = 0": [0, 0, 0, 64, 65, 77, 78, 78, 80, 81, 82, 83, 120, 122, 153, 177, 197, 199, 201, 207, 216, 219, 220, 223, 224, 229, 237, 253, 254, 263, 266, 276, 278, 288, 305, 313, 332, 332, 341, 354, 359, 362], "ζ = 1/2*": [35, 56, 62, 64, 74, 74, 74, 77, 85, 94, 101, 124, 139, 140, 153, 171, 190, 192, 199, 211, 211, 212, 213, 231, 234, 236, 241, 243, 248, 249, 284, 293, 293, 301, 312, 320, 321, 324, 328, 342, 349, 360], "ζ = 1": [46, 51, 56, 60, 74, 76, 78, 80, 92, 120, 124, 126, 128, 150, 160, 163, 180, 188, 194, 214, 217, 219, 229, 235, 237, 240, 241, 241, 246, 249, 271, 292, 306, 307, 309, 317, 320, 333, 334, 334, 343, 346]}, "(0, 0, ζ)": {"ζ = 0": [0, 0, 0, 64, 65, 77, 78, 78, 80, 81, 81, 83, 120, 125, 153, 197, 199, 199, 201, 207, 207, 219, 220, 224, 229, 231, 237, 248, 254, 256, 266, 276, 278, 296, 305, 313, 323, 332, 341, 356, 359, 367], "ζ = 1/2*": [36, 40, 61, 63, 69, 69, 74, 78, 88, 88, 100, 104, 123, 137, 156, 182, 194, 196, 199, 208, 217, 223, 229, 230, 231, 236, 237, 238, 248, 253, 268, 285, 285, 301, 304, 321, 321, 327, 339, 347, 353, 362], "ζ = 1": [46, 51, 56, 60, 74, 76, 78, 80, 92, 120, 124, 126, 128, 150, 160, 163, 180, 188, 194, 214, 217, 219, 229, 235, 237, 240, 241, 241, 246, 249, 271, 292, 306, 307, 309, 317, 320, 333, 334, 334, 343, 346]}}, "density_of_states": {"bin_width_cm-1": 20, "percent_of_modes": [0, 1, 7, 9, 7, 4, 4, 3, 3, 5, 10, 11, 8, 2, 6, 8, 7, 5, 1]}, "mean_frequency_cm-1": 202, "mean_frequency_by_element_cm-1": {"Ag": 84, "Sc": 202, "Zr": 146, "S": 245}, "debye_temperature_of_the_mean_frequency_K": 387, "widest_gap_cm-1": 0, "zero_point_energy_meV_per_atom": 37.5, "vibrational_free_energy_meV_per_atom": {"50 K": 37, "100 K": 34, "200 K": 17, "298 K": -10, "600 K": -135, "1000 K": -358}, "vibrational_entropy_J_per_K_mol_atoms": {"50 K": 3.4, "100 K": 10.0, "200 K": 21.9, "298 K": 30.6, "600 K": 47.2, "1000 K": 59.7}, "isochoric_heat_capacity_J_per_K_mol_atoms": {"50 K": 6.0, "100 K": 13.4, "200 K": 20.5, "298 K": 22.7, "600 K": 24.4, "1000 K": 24.7}, "isochoric_specific_heat_at_298_K_J_per_g_K": 0.427, "mean_on_site_force_constant_N_per_m": {"Ag": 57, "Sc": 127, "Zr": 153, "S": 125}, "rms_displacement_along_one_axis_at_298_K_Å": {"Ag": 0.123, "Sc": 0.101, "Zr": 0.102, "S": 0.097}, "rms_displacement_along_one_axis_at_0_K_Å": {"Ag": 0.047, "Sc": 0.049, "Zr": 0.042, "S": 0.051}, "rms_displacement_by_axis_at_298_K_Å": {"Ag": {"a": 0.118, "b": 0.129, "c": 0.122}, "Sc": {"a": 0.105, "b": 0.098, "c": 0.1}, "Zr": {"a": 0.094, "b": 0.114, "c": 0.098}, "S": {"a": 0.096, "b": 0.1, "c": 0.095}}}, "ground_state": {"method": "r²SCAN", "program": "dft", "energy_above_hull_meV_per_atom": 0, "magnetic_order": "none"}, "notes_on_the_results": {"notes": ["The zone's boundary is listed only where a wave doubles the cell. The softest mode there has 41% of its kinetic energy on Zr, 27% on Ag and 27% on S, and moves the atoms mostly along a. Zr moves furthest.", "The spectrum has no gap wider than 6 cm⁻¹."]}, "run_times": {"this_property": ["r²SCAN single point (14 atoms, 6×6×6 k-mesh): 32 s on 4 vCPUs (AMD EPYC).", "r²SCAN single point, 64 runs: from 21 s (14 atoms, 6×6×6 k-mesh) to 63 s (28 atoms, 108 k-points) on 16 vCPUs (AMD EPYC), summing to 47 min.", "r²SCAN DFPT permittivity and Born charges with their ground state (14 atoms, 4×4×4 k-mesh, 6×6×6 k-mesh for the density and further k-points of its own for the field's response): 78 s on 16 vCPUs (AMD EPYC).", "phonopy, phonon spectrum and thermal properties from given force constants (14 atoms): 3 s on 4 vCPUs (AMD EPYC).", "phonopy, phonon density of states from given force constants (14 atoms): 3 s on 4 vCPUs (AMD EPYC).", "phonopy, phonon dispersion from given force constants (14 atoms): 2 s on 4 vCPUs (AMD EPYC).", "Together these used 13 vCPU-hours."]}}